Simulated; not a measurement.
{"formula": "Sr2Sn", "space_group": "Pnma", "property": "point defect", "of": {"defect": "Sn vacancy"}, "method": {"name": "DD-RSH-CAM supercell at one k-point, with the atoms held where r²SCAN left them after a search in PBEsol, and corrected for its size", "program": "VASP 6.6.1, with our DFT code for the band gap and the permittivities, and pydefect 0.10.1 for the correction", "known_error": "Seven anion vacancies' levels were 0.2 eV from measured ones on average."}, "notes": ["Those differ slightly, which adds to the error of any difference between the runs, and can by itself fail a check.", "VASP then ran DD-RSH-CAM on four of the defect's structures and on the perfect cell, with the atoms held. Those are the states that were stable in r²SCAN or might become so, and the hybrid hasn't tested any other charge. The valence-band top is the perfect cell's highest level, moved by r²SCAN's step from its k-point to the true top, and the gap of 0.6 eV is DD-RSH-CAM's by our DFT code. These values leave out spin–orbit coupling, which narrows the ground state's gap by 0.02 eV. DD-RSH-CAM's share of exact exchange falls from 100% at short range to 8% at long range, which is the inverse of the crystal's electronic permittivity, and is half way between at 0.4 Å."], "caution": "Some of these results are doubtful; see the notes after them.", "structure": {"cell": {"a": 8.462, "b": 5.377, "c": 10.102}, "sites": [["Sr", "4c", 0.0205, 0.25, 0.1793], ["Sr", "4c", 0.1544, 0.25, 0.5745], ["Sn", "4c", 0.2518, 0.25, 0.8941]], "relaxed_in": "r²SCAN", "starting_structure": "a measured one from the Crystallography Open Database"}, "values": {"host_band_gap_eV": 0.55, "stable_charges": [2, 1, 0], "further_charges_may_be_stable": true, "transition_levels": [{"charges": "+2/+1", "above_valence_band_eV": 0.38, "below_conduction_band_eV": 0.17}, {"charges": "+1/0", "above_valence_band_eV": null, "below_conduction_band_eV": null}]}, "ground_state": {"method": "r²SCAN", "program": "our DFT code", "energy_above_hull_meV_per_atom": 0, "magnetic_order": "none"}, "notes_on_the_results": {"notes": ["Charges from +4 to 0 were calculated, in a supercell of 48 atoms whose images lie 13.2 Å apart. There, at one mean-value k-point, away from Γ, VASP relaxed twelve defect structures with PBEsol, and then, with r²SCAN, the best at each charge that the defect held. A relaxation stops, often at its first step in the second functional, once it is predicted to gain under 4 meV more in the first or 8 meV in the second, and that gain is counted. One that runs out of steps may have up to 50 meV left. The size correction (after Kumagai and Oba) uses a static permittivity of 21 to 25 by axis, from our DFT code's perturbation theory with r²SCAN. That functional gives this crystal a direct gap of only 0.52 eV, so the permittivity is a rough one, from a coarse k-mesh that avoids the points of high symmetry.", "As the Fermi level rises through the gap, the defect's charge goes from +2 to +1, then 0. (+2/+1) lies 0.38 eV above the valence-band top and 0.17 eV below the conduction-band bottom. (+1/0) isn't settled: at a charge of 0, a further electron may well be held like the one before it, but this method can't show by how much. It isn't known whether the defect can turn negative.", "Counting from the valence-band top, the study from r²SCAN's energies, in HSE06's gap of 0.6 eV, has (+2/+1) at 0.31 eV; (+1/0) at 0.53 eV. That puts (+2/+1) 0.28 eV and (+1/0) 0.06 eV below HSE06's conduction-band bottom.", "At a charge of +2, its 9 nearest Sr (at first 3.33 to 3.96 Å away) move by up to 0.2 Å outwards and 0.1 Å inwards. At a charge of +1, with one unpaired electron and 67% of the atoms' spin on five Sr, its 9 nearest Sr (at first 3.33 to 3.96 Å away) move by up to 0.2 Å outwards and 0.2 Å inwards.", "These further numbers aren't settled. By DD-RSH-CAM's own states, at +3, +2, +1 and 0, (+1/0) lies 0.02 eV inside the conduction band.", "The remaining notes are on the crystal's structure and ground state.", "Learned potentials relaxed some other structures of this formula and put them higher, and DFT didn't calculate them, so one may still be lower.", "At its size, the gap in r²SCAN is typically 20 to 40% too narrow, by our tests, and can be under half the real one."]}, "run_times": {"this_property": ["Our DFT code, r²SCAN DFPT permittivity and Born charges with their ground state (12 atoms, 90 k-points, further k-points of its own for the field's response): 91 s on 16 vCPUs (AMD EPYC).", "Our DFT code, RPA@r²SCAN dielectric matrix at one q-point with its ground state (12 atoms, 2 k-points, 1,917 empty bands, 150 eV screening cutoff): 81 s on 16 vCPUs (AMD EPYC).", "Our DFT code, DD-RSH-CAM single point (12 atoms, 32 k-points): 80 s on 32 vCPUs (AMD EPYC).", "Our DFT code, DD-RSH-CAM's screened stand-in single point with band energies (12 atoms, 32 k-points, bands at 2 k-points): 1.7 min on 32 vCPUs (AMD EPYC).", "Our DFT code, r²SCAN single point, 2 runs (12 atoms): 14 s (24 k-points) and 25 s (90 k-points) on 4 vCPUs (Intel Xeon).", "Our DFT code, HSE06 single point with band energies (12 atoms, 32 k-points, bands at 2 k-points): 91 s on 32 vCPUs (AMD EPYC).", "Our DFT code, r²SCAN single point with band energies (12 atoms, 54 k-points, bands at 4 k-points): 20 s on 4 vCPUs (Intel Xeon).", "Our DFT code, r²SCAN DFPT permittivity and Born charges with their ground state (12 atoms, 24 k-points): 2.7 min on 16 vCPUs (AMD EPYC).", "Our DFT code, r²SCAN DFPT Γ-point phonons with their ground state (12 atoms, 24 k-points): 6.1 min on 16 vCPUs (AMD EPYC).", "pydefect, finite-size charge corrections, 17 runs: 2 to 3 s each on 4 vCPUs (AMD EPYC), summing to 45 s.", "Its runs, timed or not, include those on the perfect crystal, and the semilocal search for the defect's structures."]}}